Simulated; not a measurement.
{"formula": "Li4Ni3Mn3Te2O16", "space_group": "Cm", "property": "magnetic ground state among collinear orders", "method": {"name": "r²SCAN+U (U = 2.4 eV on Ni and 1.7 eV on Mn)", "program": "dft", "known_error": "On oxides and halides with a U in our tests, it told rightly whether a magnet has a net moment or is an antiferromagnet in 158 of 184, missed measured ordered moments by 0.3 μB on average, and gave an order to 10 of 11 that really have none. Its competing phases and elements may have used any of our builds. Put on one zero, their energies agreed within 0.13 meV per atom in nine of ten, but about one magnetic run in fifty ended in another state."}, "notes": ["The moments are spins alone, and a site's is that within a sphere whose radius is about 0.4 of its atom's shortest bond.", "A label such as Ni1 counts that element's sites, in the structure's order.", "The values with spin–orbit coupling rest on a further run, with no atom moved and the spins started along c. All the others leave it out.", "In our tests on oxides, the gap in r²SCAN with a U missed measured ones by 0.5 eV on average, and was about as often too wide as too narrow."], "caution": "Some of these results are doubtful; see the notes after them.", "structure": {"cell": {"a": 10.179, "b": 5.863, "c": 9.588, "beta": 91.29}, "sites": [["Li", "2a", 0, 0, 0], ["Li", "2a", 0.0022, 0, 0.5057], ["Li", "2a", 0.3304, 0, 0.4336], ["Li", "2a", 0.6621, 0, 0.9251], ["Ni", "2a", 0.8283, 0, 0.2316], ["Ni", "4b", 0.4192, 0.2453, 0.7288], ["Mn", "2a", 0.1749, 0, 0.7313], ["Mn", "4b", 0.0834, 0.2538, 0.2296], ["Te", "2a", 0.3365, 0, 0.999], ["Te", "2a", 0.6725, 0, 0.5039], ["O", "2a", 0.0091, 0, 0.3157], ["O", "2a", 0.0145, 0, 0.8164], ["O", "2a", 0.1773, 0, 0.104], ["O", "2a", 0.3246, 0, 0.6307], ["O", "2a", 0.481, 0, 0.8737], ["O", "2a", 0.5161, 0, 0.3842], ["O", "2a", 0.6537, 0, 0.1331], ["O", "2a", 0.8366, 0, 0.6023], ["O", "4b", 0.0958, 0.2505, 0.6136], ["O", "4b", 0.2378, 0.2761, 0.3686], ["O", "4b", 0.2538, 0.2168, 0.8635], ["O", "4b", 0.4149, 0.2473, 0.1058]], "relaxed_in": "r²SCAN+U (U = 2.4 eV on Ni and 1.7 eV on Mn)", "starting_structure": "a calculated one from the Materials Project"}, "values": {"magnetic_order": "ferrimagnetic", "kind_of_order_is_decided_in_this_method": false, "net_moment_μB_per_formula_unit": 5.0, "magnetisation_T": 0.2, "site_moments_μB": {"Ni1": -1.66, "Ni2": -1.66, "Mn1": 2.57, "Mn2": 3.28, "O1": -0.05, "O3": 0.07, "O4": -0.05, "O5": -0.08, "O6": 0.07, "O7": -0.08, "O8": -0.06, "O9": -0.04, "O10": -0.05, "O11": -0.08}, "with_spin_orbit": {"sizes_of_spin_moments_μB": {"Ni": 1.66, "Mn": {"from": 2.57, "to": 3.28}}, "net_spin_moment_μB_per_formula_unit": 5.0}, "without_it_on_the_same_k_points": {"sizes_of_spin_moments_μB": {"Ni": 1.66, "Mn": {"from": 2.57, "to": 3.28}}, "net_spin_moment_μB_per_formula_unit": 5.0}, "list_of_orders": [{"order": "spins opposed in all of the Mn1–Ni2 pairs at 2.86 Å, all of the Mn2–Ni1 pairs at 2.87 Å, all at 3.00 Å, none of the Mn2–Ni2 pairs at 5.05 Å and none of the Ni1–Ni2 pairs at 5.06 Å", "energy_meV_per_magnetic_atom": -16.9}, {"order": "the ground state's order (spins opposed in all of the Mn1–Ni2 pairs at 2.86 Å, all of the Mn2–Ni1 pairs at 2.87 Å, all at 3.00 Å, all of the Mn2–Ni2 pairs at 5.05 Å and none of the Ni1–Ni2 pairs at 5.06 Å)", "energy_meV_per_magnetic_atom": -16.7}, {"order": "spins opposed in all of the Mn1–Ni2 pairs at 2.86 Å, all of the Mn2–Ni1 pairs at 2.87 Å, all at 3.00 Å, none of the Mn2–Ni2 pairs at 5.05 Å and all of the Ni1–Ni2 pairs at 5.06 Å", "energy_meV_per_magnetic_atom": -14.2}, {"order": "parallel spins", "energy_meV_per_magnetic_atom": 0}]}, "ground_state": {"method": "r²SCAN+U", "program": "dft", "energy_above_hull_meV_per_atom": 11}, "notes_on_the_results": {"notes": ["By their coarse meshes of k-points, the list's energies can be several meV off.", "The magnetic order is undecided, since the lowest states are too close to rank with confidence. One of them has opposed spins and no net moment, and the values are for another. Spins are opposed in all of the Mn1–Ni2 pairs at 2.87 Å and in none of the Ni2–Ni2 pairs at 2.88 Å.", "No state is clearly lower than this one, of those found from 51 collinear starts. The list's distances and energies, per Ni or Mn atom, are from rougher runs with fewer k-points, on the structure relaxed from parallel spins. With the two compared states relaxed and with the full k-points, this state lies 18.2 meV per Ni or Mn atom below parallel spins. The gap depends on the order: in r²SCAN+U and on the same k-points, another state, with opposed spins and no net moment, has a gap that is 0.08 eV wider. The list leaves out further states, from −14.1 up.", "The electrons with a U may settle in several states, and this is the lowest that a search found in this cell."]}}